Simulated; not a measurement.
{"formula": "RhPd2Sb4", "space_group": "C2/m", "property": "Mössbauer parameters", "of": {"nucleus": "121Sb"}, "method": {"name": "r²SCAN", "program": "dft", "known_error": "In our tests its isomer shifts missed 16 measured ones by 0.5 mm/s on average, and its quadrupole couplings missed 83 measured ones of various elements, three of them Sb's, by 10% in the median."}, "notes": ["The parameters are for atoms at rest. Velocities are for the γ ray of 37.13 keV. The coupling is eQVzz, for the ground level's tabulated quadrupole moment Q of −543 mb (Stone, IAEA, INDC(NDS)-0833, 2021). A site's number counts its element's sites in the structure's order.", "The isomer shift is against InSb, from the density at the nucleus by a straight line that is fitted to the measured shifts of 16 sites. In our tests that line put InSb itself at +0.47 mm/s, and not at zero. How well it ranks similar crystals hasn't been tested.", "Spin–orbit coupling is left out, which can move the gradients at and beside Sb. In our tests it moved some heavy elements' by next to nothing, and Bi's in Bi₂Se₃ by over half."], "values": {"sites": {"Sb1": {"isomer_shift_mm_per_s": -0.39, "quadrupole_coupling_mm_per_s": -3.06, "Vzz_1e21_V_per_m2": 6.97, "asymmetry": 0.69, "Vzz_axis": "along a"}, "Sb2": {"isomer_shift_mm_per_s": -0.81, "quadrupole_coupling_mm_per_s": -7.93, "Vzz_1e21_V_per_m2": 18.1, "asymmetry": 0.24, "Vzz_axis": "at 74° to its shortest bond (to Rh)"}}, "mean_isomer_shift_mm_per_s": -0.6}, "structure": {"cell": {"a": 12.598, "b": 4.057, "c": 6.786, "beta": 119.71}, "sites": [["Rh", "2a", 0, 0, 0], ["Pd", "4i", 0.2647, 0, 0.2849], ["Sb", "4i", 0.106, 0, 0.4533], ["Sb", "4i", 0.3699, 0, 0.023]], "relaxed_in": "r²SCAN", "starting_structure": "a calculated one from the Alexandria database"}, "ground_state": {"method": "r²SCAN", "program": "dft", "energy_above_hull_meV_per_atom": 50, "magnetic_order": "none"}, "notes_on_the_results": {"notes": ["By Löwdin's projections, Sb1's valence shell holds 1.68 s and 3.29 p electrons, of which the p orbital along the axis of Vzz holds 1.05 electrons, and the two across it 1.12 each on average; Sb2's valence shell holds 1.70 s and 3.21 p electrons, of which the p orbital along the axis of Vzz holds 0.98 electrons, and the two across it 1.11 each on average. These counts move charge from anions to cations, so they compare only between sites with like neighbours, and to about 0.03 electron. In our tests an imbalance of under 0.2 electron followed the gradient poorly. In a few test crystals an s electron was worth about −19 mm/s of shift, and a p electron +1."]}, "run_times": {"this_property": ["r²SCAN single point with electric field gradients, 2 runs (7 atoms): 17 s (1,296 k-points) and 36 s (2,880 k-points) on 16 vCPUs (AMD EPYC).", "r²SCAN single point (7 atoms, 648 k-points): 15 s on 16 vCPUs (AMD EPYC).", "Together these used 18 vCPU-minutes."]}}